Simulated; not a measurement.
{"formula": "CeNiSi2", "space_group": "Cmcm", "property": "magnetic ordering temperature, exchange couplings and magnons", "method": {"name": "r²SCAN linear response, with a classical Monte Carlo", "program": "The DFT code and UppASD 6.0.2"}, "notes": ["The spins are turned slightly, with all the electrons free to relax, and the energy is mapped on E = −Σ J e·e over pairs of unit vectors, so a positive J favours parallel spins.", "The response is on a k-mesh of 360 points, with 172 empty bands and a smearing of 0.1 eV.", "The Curie–Weiss temperature is much rougher than an ordering temperature, and can have the wrong sign where couplings compete.", "The remaining notes are on the crystal's structure and ground state.", "r²SCAN leaves the 4f electron of trivalent Ce at the Fermi level, which can make an insulator a metal. A partly filled 4f shell has several states in r²SCAN, and a calculation can end in one that is up to 0.1 eV per atom above the lowest.", "r²SCAN can give a metal moments that are too large, or that the real one lacks, and can choose the wrong order."], "caution": "Some of these results are doubtful; see the notes after them.", "values": {"neel_temperature_K": null}, "structure": {"cell": {"a": 4.12, "b": 16.306, "c": 4.045}, "sites": [["Ce", "4c", 0, 0.1067, 0.25], ["Ni", "4c", 0, 0.3186, 0.25], ["Si", "4c", 0, 0.4596, 0.25], ["Si", "4c", 0, 0.7506, 0.25]], "relaxed_in": "r²SCAN", "starting_structure": "a calculated one from the Materials Project"}, "ground_state": {"method": "r²SCAN", "program": "dft", "energy_above_hull_meV_per_atom": 0, "magnetic_order": "antiferromagnetic"}, "notes_on_the_results": {"notes": ["Because of the f moments of Ce, none of the figures below is given as a value.", "In this calculation it is a metal. Its spins are Ce 0.64 μB, with what they induce around them. Spin–orbit coupling is left out, and the functional describes the f moments of Ce badly, so what follows may be far from the truth.", "The chief couplings in meV, each with the first atom's number of such neighbours and how their spins lie: Ce–Ce −1.63 (2 at 4.02 Å, opposed), −2.15 (2 at 4.04 Å, parallel), −2.04 (2 at 4.12 Å, opposed), −0.30 (2 at 5.49 Å, opposed), −0.20 (2 at 5.49 Å, parallel), +0.52 (2 at 5.77 Å, parallel), −0.40 (4 at 5.77 Å, opposed), −0.26 (2 at 5.77 Å, parallel), +0.71 (2 at 8.41 Å, parallel), +0.34 (2 at 8.41 Å, opposed). They are chosen by strength, number and nearness, and the strongest left out is Ce–Ce +0.34 (2 at 11.98 Å, parallel), +0.15 (2 at 11.98 Å, opposed).", "All of one atom's couplings add up to: Ce +5.83 meV. In such a sum each counts as positive where it favours this order. The model fades them out between 7 and 14 Å, and each sum is of the faded ones, though the chief couplings are given whole. Pairs that the crystal's symmetry relates have different couplings in this order, which no Heisenberg model on a rigid lattice would give. The couplings are therefore averaged, and then add up to: Ce +4.99 meV. In the model, parallel spins lie 9.0 meV per spin above this order, with the structure held.", "Cooled in UppASD, the model ends in a spiral or canted state, 1.5 meV per spin below this order. That gain is 37.6% of the cooled state's energy. In that state the Ce–Ce pairs at 4.04 Å that are parallel in this order have a mean cosine of −0.77, and the Ce–Ce pairs at 5.77 Å that are opposed in this order have a mean cosine of +0.66. That is for the averaged couplings. With those that were calculated, a small turn lowers this order's energy markedly, so a canted state or another order may lie lower.", "In a classical Monte Carlo (UppASD) the cooled state orders at 14 K, against 31 K in mean field. That state isn't the collinear order that was calculated. Couplings from small turns may not hold so far from the calculated order, so they suggest only that turning some spins would lower it. Moments this small change their size as they turn, which the model leaves out, so the temperatures may be wrong by a factor of two or more. The Curie–Weiss temperature is −50 K."]}, "run_times": {"this_property": ["r²SCAN single point (16 atoms, 60 k-points, spin-polarised, light settings): 1.9 min on 4 vCPUs (AMD EPYC).", "r²SCAN single point with exchange couplings (16 atoms, 360 k-points, spin-polarised): 49 min on 16 vCPUs (AMD EPYC).", "UppASD, classical Heisenberg Monte Carlo temperature scan with the model's ground state (4 spins and 344 couplings per cell, supercells of some thousands of spins): 71 s on 16 vCPUs (AMD EPYC).", "Together these used 14 vCPU-hours."]}}